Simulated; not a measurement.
{"material": "amorphous SiO₂/largely crystalline HfO₂ with an oxide layer of 75% Be and 25% Mg", "family": "dipole layers between amorphous silica and largely crystalline hafnia", "design": {"dopant": "Be", "codopant": "Mg", "share": 25}, "added_cations_1e14_per_cm2": {"Be": 5.44, "Mg": 1.81}, "method": "Learned potentials made this structure. NEP89 quenched the two films, and PET-MAD relaxed them, and then, with every mass set to 25 u, melted the middle of the stack at 5000 K, held it at 3200 K for 4.5 ps, cooled it to 1400 K in 9 ps and then to 100 K, and relaxed it. r²SCAN at 500 eV (PAW, Γ point, dipole correction) then relaxed it for up to 12 steps, towards 0.12 eV/Å. Atoms tagged 0 stayed where the potentials put them, and those tagged 2 moved as one body. The undoped stacks' and crystalline oxides' values were calculated beforehand in the DFT code, with the same PAW files. A threshold shift is the vacuum step of a blank, which is the same stack with a layer of HfO₂, less this stack's.", "check_against_measurements": "This method missed its check: for six elements, differences between mean shifts were 0.32 V off, where 0.25 was allowed and predicting no change gives 0.44. That supports a large change's direction, and not its size. The other quantities are unchecked. No measured shift was compared for Be.", "limits": "There is no silicon channel, gate metal or fixed charge, and the layer was put at the interface by hand. The potentials have no explicit long-range electrostatics. PET-MAD's energies favour large dipoles more than r²SCAN's do, so it probably exaggerates differences between layers. The slab's free faces can set its gap. The melt's height is fixed by an assumed volume for each oxide, which the added thickness mostly repeats.", "note": "This is one small glass. Its step scatters from glass to glass by 0.6 to 1.2 V, depending on the layer, so only the mean of many is a prediction. A state's shares are as the DFT code divides it among the atoms, and another division would give other shares.", "zero_of_the_shifts": "The blank only adds HfO₂ to HfO₂, which should shift nothing, yet its vacuum step lies 0.26 ± 0.05 V from that of the stack with no layer, for an unknown cause. So the zero of these shifts is unsure by about that much, and those from the blank were mostly more negative than the measured ones.", "threshold_shift_of_all_cells_V": {"mean": 0.016, "standard_error": 0.08, "cells": 127, "mean_from_the_stack_with_no_layer": 0.277}, "r2SCAN": {"vacuum_step_hafnia_less_silica_eV": -1.281, "slab_gap_eV": 4.265, "highest_filled_state_shares": {"O": 0.93, "Si": 0.0, "Hf": 0.05, "Be": 0.02, "Mg": 0.0}, "lowest_empty_state_shares": {"O": 0.4, "Si": 0.0, "Hf": 0.6, "Be": 0.0, "Mg": 0.0}, "threshold_shift_V": -0.718, "largest_force_left_eV_per_angstrom": 0.036, "dopants": {"Be": {"effective_coordination_number": 3.08, "oxygen_bond_angstrom": 1.577, "share_of_its_oxygens_on_Si": 0.4, "share_of_its_oxygens_on_Hf": 0.73}, "Mg": {"effective_coordination_number": 3.6, "oxygen_bond_angstrom": 2.008, "share_of_its_oxygens_on_Si": 0.62, "share_of_its_oxygens_on_Hf": 0.62}}, "Si_O_Si_bridges": 41, "oxygens_on_one_Si": 14, "O_O_bonds": 0}, "HSE06_on_that_structure": {"vacuum_step_hafnia_less_silica_eV": -1.392, "slab_gap_eV": 5.346}, "structure_from_the_learned_potentials": {"cell_angstrom": [10.5, 10.5, 27.0], "elements": "O O O O Si O O Si O O O Si O O Si O O Si O O O O O O O O O O Si O Si O Si O O Si O Si O O O O Si O Si O O Si O O Si Si Si O O Si O O O O O Si Si O Si Si O Si Si Si O O O O O O O O O O O Hf Hf O Hf Hf O O O O O O O O O O O O O Hf O Hf O Hf O O O Hf O O O O Hf O O O O O Hf O Hf O Hf Hf Hf Hf Hf Hf Hf Hf O O O Hf Hf O O Hf O O O Hf O Hf O O Be O O Be O Be O Be Mg Be Be O O Mg", "tags": "1011110101001111001100110100100110001000100101010101011100000001010010011121111122212121112221212222221212111222111122121121111121221222222211121111111111111111", "positions_angstrom": [[1.353, 2.186, 9.442], [8.316, 8.392, 5.186], [3.837, 1.594, 13.74], [2.299, 0.44, 11.86], [2.397, 0.863, 13.432], [8.38, 3.242, 14.398], [6.318, 6.711, 5.007], [4.336, 2.843, 14.655], [1.421, 1.264, 5.261], [6.19, 10.079, 10.202], [6.534, 1.057, 5.686], [5.37, 5.598, 5.699], [3.787, 9.719, 9.774], [4.192, 5.062, 9.381], [7.423, 9.285, 10.884], [1.592, 3.98, 11.122], [9.181, 1.003, 5.327], [1.27, 0.757, 8.558], [7.458, 9.286, 14.531], [6.66, 1.276, 13.883], [0.269, 9.429, 5.462], [5.67, 9.144, 5.494], [7.304, 7.738, 11.408], [3.196, 7.448, 8.701], [2.613, 5.385, 7.302], [6.457, 5.399, 10.742], [7.86, 4.992, 7.863], [8.038, 2.604, 7.044], [4.884, 5.66, 10.8], [3.978, 0.631, 5.462], [2.709, 4.539, 5.918], [8.873, 6.169, 9.79], [3.468, 8.203, 10.107], [3.137, 3.019, 6.215], [5.168, 0.045, 7.759], [8.206, 8.943, 8.086], [0.975, 10.156, 9.711], [0.126, 0.5, 5.845], [1.202, 4.577, 5.325], [2.591, 0.856, 7.631], [1.207, 1.907, 13.828], [9.595, 8.329, 7.507], [6.825, 8.054, 5.768], [4.561, 7.255, 10.857], [2.78, 1.459, 6.13], [4.557, 1.757, 9.756], [8.992, 4.563, 5.524], [7.842, 6.236, 11.062], [10.44, 6.802, 5.533], [2.243, 10.032, 14.336], [10.389, 5.257, 6.006], [1.371, 9.707, 11.255], [3.793, 6.082, 8.143], [7.93, 10.184, 12.105], [9.712, 3.725, 9.675], [7.771, 0.138, 13.653], [3.939, 5.173, 5.03], [8.042, 10.459, 7.52], [7.034, 8.044, 7.397], [0.086, 0.824, 7.457], [4.993, 6.322, 7.099], [9.786, 8.22, 5.892], [7.77, 4.099, 6.514], [8.455, 9.079, 9.653], [9.235, 4.966, 8.733], [4.96, 0.276, 9.369], [6.305, 4.276, 5.855], [5.329, 0.082, 6.136], [0.362, 2.987, 10.564], [7.97, 1.132, 6.409], [10.423, 5.112, 7.641], [2.161, 8.291, 11.035], [4.529, 6.981, 18.39], [4.555, 3.595, 18.353], [5.702, 7.089, 21.939], [9.725, 7.052, 18.242], [1.783, 7.086, 18.233], [7.318, 5.931, 15.011], [6.874, 10.413, 17.368], [8.536, 5.492, 12.292], [8.464, 1.838, 20.176], [1.744, 8.835, 21.565], [4.33, 0.086, 20.466], [1.796, 8.145, 15.997], [9.578, 3.588, 20.466], [6.02, 5.539, 17.894], [5.742, 5.332, 19.983], [9.858, 3.548, 18.344], [10.361, 2.091, 16.084], [7.152, 3.93, 17.966], [8.143, 7.084, 21.991], [2.892, 0.085, 21.99], [3.215, 5.336, 20.178], [2.121, 2.719, 17.156], [0.451, 7.088, 21.937], [1.726, 10.428, 17.492], [5.702, 3.585, 21.941], [0.494, 8.834, 19.98], [2.892, 3.585, 21.993], [1.744, 5.335, 21.565], [8.143, 0.085, 21.989], [6.996, 8.834, 21.566], [1.921, 6.833, 13.458], [1.744, 1.833, 21.565], [9.616, 7.13, 14.356], [0.492, 5.336, 19.979], [9.842, 0.002, 18.392], [0.501, 8.785, 17.766], [6.971, 7.359, 17.335], [3.215, 1.837, 20.177], [8.466, 8.835, 20.176], [8.464, 5.336, 20.175], [9.046, 5.124, 14.152], [4.353, 8.587, 16.386], [4.93, 5.554, 16.178], [1.955, 5.217, 16.515], [8.143, 3.587, 21.993], [5.742, 1.827, 19.983], [2.235, 5.009, 12.848], [0.492, 1.827, 19.981], [1.108, 3.565, 15.468], [4.58, 2.287, 16.203], [6.995, 1.834, 21.567], [5.638, 8.998, 17.858], [0.783, 8.311, 14.193], [3.192, 6.85, 16.796], [0.563, 1.523, 17.876], [0.392, 5.494, 17.872], [4.329, 3.587, 20.469], [6.154, 1.747, 17.748], [2.892, 7.085, 21.991], [5.743, 8.833, 19.983], [9.202, 0.854, 14.09], [9.58, 0.086, 20.464], [6.995, 5.335, 21.567], [3.215, 8.836, 20.176], [0.452, 3.587, 21.935], [4.33, 7.087, 20.466], [5.702, 0.087, 21.939], [0.451, 0.086, 21.937], [7.931, 2.108, 16.682], [8.174, 7.889, 15.659], [9.982, 4.809, 16.117], [9.58, 7.086, 20.464], [0.344, 9.325, 12.446], [4.589, 0.225, 18.342], [3.617, 2.962, 17.343], [10.207, 2.065, 11.677], [4.056, 4.839, 11.901], [8.496, 3.343, 17.481], [5.712, 3.708, 14.325], [10.274, 1.579, 13.13], [0.503, 4.475, 13.724], [5.97, 5.166, 15.068], [3.244, 3.094, 10.056], [6.975, 2.727, 14.096], [8.91, 1.969, 15.391], [9.845, 8.883, 16.108], [3.062, 3.905, 14.46], [2.971, 9.889, 16.124]]}, "structure_after_r2SCAN": {"cell_angstrom": [10.5, 10.5, 27.0], "elements": "O O O O Si O O Si O O O Si O O Si O O Si O O O O O O O O O O Si O Si O Si O O Si O Si O O O O Si O Si O O Si O O Si Si Si O O Si O O O O O Si Si O Si Si O Si Si Si O O O O O O O O O O O Hf Hf O Hf Hf O O O O O O O O O O O O O Hf O Hf O Hf O O O Hf O O O O Hf O O O O O Hf O Hf O Hf Hf Hf Hf Hf Hf Hf Hf O O O Hf Hf O O Hf O O O Hf O Hf O O Be O O Be O Be O Be Mg Be Be O O Mg", "tags": "1011110101001111001100110100100110001000100101010101011100000001010010011121111122212121112221212222221212111222111122121121111121221222222211121111111111111111", "positions_angstrom": [[1.351, 2.188, 9.416], [8.316, 8.392, 5.186], [3.875, 1.608, 13.553], [2.298, 0.422, 11.77], [2.429, 0.862, 13.328], [8.418, 3.196, 14.246], [6.318, 6.711, 5.007], [4.368, 2.839, 14.493], [1.421, 1.264, 5.261], [6.187, 10.095, 10.188], [6.534, 1.057, 5.686], [5.37, 5.598, 5.699], [3.784, 9.729, 9.757], [4.173, 5.062, 9.376], [7.41, 9.288, 10.859], [1.611, 3.994, 11.055], [9.181, 1.003, 5.327], [1.27, 0.757, 8.558], [7.494, 9.235, 14.489], [6.676, 1.225, 13.861], [0.269, 9.429, 5.462], [5.67, 9.144, 5.494], [7.28, 7.74, 11.37], [3.193, 7.458, 8.669], [2.613, 5.385, 7.302], [6.46, 5.418, 10.639], [7.86, 4.992, 7.863], [8.038, 2.604, 7.044], [4.895, 5.679, 10.767], [3.978, 0.631, 5.462], [2.709, 4.539, 5.918], [8.89, 6.203, 9.751], [3.464, 8.213, 10.072], [3.137, 3.019, 6.215], [5.168, 0.045, 7.759], [8.206, 8.943, 8.086], [0.95, 10.138, 9.672], [0.126, 0.5, 5.845], [1.202, 4.577, 5.325], [2.591, 0.856, 7.631], [1.234, 1.895, 13.728], [9.595, 8.329, 7.507], [6.825, 8.054, 5.768], [4.57, 7.272, 10.81], [2.78, 1.459, 6.13], [4.55, 1.774, 9.738], [8.992, 4.563, 5.524], [7.832, 6.252, 10.996], [10.44, 6.802, 5.533], [2.291, 10.052, 14.256], [10.389, 5.257, 6.006], [1.358, 9.69, 11.205], [3.793, 6.082, 8.143], [7.941, 10.171, 12.071], [9.704, 3.734, 9.675], [7.793, 0.095, 13.622], [3.939, 5.173, 5.03], [8.042, 10.459, 7.52], [7.034, 8.044, 7.397], [0.086, 0.824, 7.457], [4.993, 6.322, 7.099], [9.786, 8.22, 5.892], [7.77, 4.099, 6.514], [8.456, 9.084, 9.647], [9.235, 4.966, 8.733], [4.954, 0.291, 9.362], [6.305, 4.276, 5.855], [5.329, 0.082, 6.136], [0.372, 2.994, 10.534], [7.97, 1.132, 6.409], [10.423, 5.112, 7.641], [2.149, 8.274, 10.987], [4.554, 6.956, 18.218], [4.577, 3.573, 18.175], [5.724, 7.068, 21.76], [9.745, 7.05, 18.025], [1.82, 7.061, 18.089], [7.354, 5.881, 14.939], [6.94, 10.389, 17.278], [8.508, 5.482, 12.21], [8.487, 1.817, 19.998], [1.767, 8.814, 21.387], [4.353, 0.065, 20.287], [1.853, 8.169, 15.899], [9.601, 3.567, 20.287], [6.042, 5.513, 17.714], [5.765, 5.311, 19.804], [9.873, 3.516, 18.182], [10.381, 2.076, 15.943], [7.193, 3.938, 17.796], [8.166, 7.063, 21.813], [2.915, 0.064, 21.811], [3.238, 5.315, 19.999], [2.153, 2.697, 16.998], [0.474, 7.066, 21.759], [1.782, 10.42, 17.378], [5.724, 3.564, 21.762], [0.517, 8.813, 19.802], [2.915, 3.564, 21.814], [1.766, 5.314, 21.386], [8.166, 0.064, 21.811], [7.019, 8.813, 21.388], [1.939, 6.848, 13.428], [1.767, 1.812, 21.387], [9.653, 7.081, 14.266], [0.515, 5.315, 19.8], [9.878, -0.026, 18.212], [0.571, 8.779, 17.611], [7.005, 7.338, 17.22], [3.238, 1.816, 19.998], [8.489, 8.814, 19.998], [8.486, 5.316, 19.997], [9.07, 5.089, 14.042], [4.413, 8.553, 16.215], [4.938, 5.529, 15.999], [1.971, 5.206, 16.358], [8.166, 3.566, 21.814], [5.765, 1.806, 19.805], [2.249, 5.05, 12.774], [0.514, 1.806, 19.803], [1.132, 3.536, 15.331], [4.599, 2.263, 16.03], [7.018, 1.813, 21.389], [5.684, 8.968, 17.69], [0.78, 8.343, 14.149], [3.222, 6.832, 16.632], [0.59, 1.504, 17.721], [0.418, 5.482, 17.704], [4.352, 3.566, 20.291], [6.182, 1.709, 17.595], [2.915, 7.064, 21.812], [5.766, 8.812, 19.804], [9.23, 0.806, 14.022], [9.603, 0.065, 20.285], [7.018, 5.314, 21.389], [3.238, 8.814, 19.997], [0.475, 3.566, 21.756], [4.353, 7.066, 20.288], [5.725, 0.066, 21.76], [0.474, 0.065, 21.759], [7.94, 2.086, 16.529], [8.254, 7.839, 15.584], [9.994, 4.77, 15.983], [9.603, 7.065, 20.285], [0.33, 9.336, 12.397], [4.604, 0.205, 18.133], [3.649, 2.934, 17.167], [10.216, 2.051, 11.624], [4.098, 4.873, 11.895], [8.519, 3.323, 17.315], [5.751, 3.687, 14.169], [10.288, 1.544, 13.059], [0.523, 4.464, 13.596], [5.997, 5.135, 14.918], [3.239, 3.114, 10.001], [7.004, 2.688, 13.986], [8.935, 1.944, 15.265], [9.933, 8.898, 15.915], [3.09, 3.892, 14.332], [3.072, 9.917, 16.03]]}, "run_times": ["melt and quench of 2 cells with the learned potential PET-MAD, 64 runs (160 atoms): 1,995 to 9,053 s each on 4 vCPUs (AMD EPYC, Intel Xeon).", "r²SCAN relaxation, 128 runs (160 atoms): 138 to 1,126 s each on 16 vCPUs (AMD EPYC, Intel Xeon).", "HSE06 single point, 4 runs (160 atoms): 583 to 738 s each on 16 vCPUs (Intel Xeon)."]}